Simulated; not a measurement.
{"formula": "Cs2CuPdCl6", "space_group": "I4/mmm", "property": "relaxed structure and formation energy", "method": {"name": "r²SCAN+rVV10", "program": "dft"}, "notes": ["A learned potential took the relaxation's first steps, and DFT finished it. No distortion of lower symmetry was looked for, except any that an order of spins or orbitals brings, so the crystal may be unstable against one.", "The hull is built from a list of measured and predicted phases of these elements, in the same method. Most of those were relaxed by a learned potential and then loosely by DFT, which in a few left the potential's cell as it was.", "In our tests the cohesive energies of 22 transition metals missed by 0.4 eV per atom on average, and a compound carries its elements' errors in proportion.", "The states at the Fermi level are averaged over about 0.1 eV.", "A label such as Cl1 counts that element's sites, in the structure's order.", "The formation energy is relative to bcc Cs, fcc Cu, fcc Pd (ferromagnetic in r²SCAN+rVV10, unlike the real metal; the moments lower that metal by about 10 meV per Pd atom) and Cl₂ molecules.", "Our list of phases has no other structure of this formula, so none was compared.", "r²SCAN binds monovalent Cu in halides too weakly against divalent Cu and the metal, by 0.3 to 0.5 eV for each Cu atom in our tests against measurement. So it makes the real CuCl, CuBr and CuI unstable, and halides with less Cu too stable.", "Without a U, r²SCAN+rVV10 can turn an insulating oxide or halide with moments into a metal.", "r²SCAN+rVV10 can give a metal moments that are too large, or that the real one lacks, and can choose the wrong order."], "values": {"formation_energy_eV_per_atom": -1.452, "energy_above_hull_meV_per_atom": 8, "cohesive_energy_eV_per_atom": 3.25, "band_gap_eV": 0.0, "states_at_fermi_level_per_eV_per_atom": 0.17, "unenhanced_sommerfeld_coefficient_mJ_per_K2_per_mol_of_atoms": 0.39, "density_g_per_cm3": 4.38, "volume_Å3_per_atom": 24.57, "magnetic_order": "ferromagnetic", "kind_of_order_is_decided_in_this_method": true, "net_moment_μB_per_formula_unit": 0.59, "dimensions_of_bonding": 3, "is_polar": false, "nearest_neighbours_Å": {"Cu–Cl": 2.26, "Pd–Cl": 2.39, "Cs–Cl": 3.51}, "neighbours": {"Cs": "12 Cl (8 at 3.51 and 4 at 3.53 Å) [CsCl₁₂ cuboctahedron]", "Cu": "6 Cl (2 at 2.26 and 4 at 2.59 Å, the nearest two 180° apart) [CuCl₆ octahedron, uneven bonds]", "Pd": "6 Cl (4 at 2.39 and 2 at 2.68 Å)", "Cl1": "1 Cu at 2.26 Å, 1 Pd at 2.68 Å (Cu–Cl–Pd 180°) and 4 Cs at 3.53 Å", "Cl2": "1 Pd at 2.39 Å, 1 Cu at 2.59 Å (Pd–Cl–Cu 180°) and 4 Cs at 3.51 Å"}, "lowest_mixture_of_other_formulas": [{"formula": "CsCuCl3", "space_group": "P6_122", "share_of_atoms": 0.5, "formation_energy_eV_per_atom": -1.479, "structure_is_from": "the Materials Project"}, {"formula": "CsPdCl3", "space_group": "Pm-3m", "share_of_atoms": 0.5, "formation_energy_eV_per_atom": -1.44, "structure_is_from": "the Materials Project"}], "energy_above_that_mixture_meV_per_atom": 8}, "structure": {"cell": {"a": 7.05, "c": 9.887}, "sites": [["Cs", "4d", 0, 0.5, 0.25], ["Cu", "2a", 0, 0, 0], ["Pd", "2b", 0, 0, 0.5], ["Cl", "4e", 0, 0, 0.2289], ["Cl", "8h", 0.2598, 0.2598, 0]], "relaxed_in": "r²SCAN+rVV10", "before_relaxation": {"source": "a calculated one, made by putting other elements into a structure from the Materials Project or the Crystallography Open Database and relaxing it with the learned potential PET-OMat", "space_group": "I4/mmm", "cell": {"a": 7.299, "c": 10.314}, "sites": [["Cs", "4d", 0, 0.5, 0.25], ["Cu", "2a", 0, 0, 0], ["Pd", "2b", 0, 0, 0.5], ["Cl", "4e", 0, 0, 0.2131], ["Cl", "8h", 0.2705, 0.2705, 0]]}}, "notes_on_the_results": {"notes": ["Through its 6 Cl, Cu shares corners with 6 Pd. Through its 6 Cl, Pd shares corners with 6 Cu. That count leaves out Cs.", "Its electrons could fill whole bands, but these overlap the next by at least 1.28 eV."], "on_the_method": {"known_error": "On compounds with a large volume per atom in our tests, it missed measured formation enthalpies by 0.06 eV per atom and volumes by 1.7% on average. Its competing phases and elements may have used any of our builds. Put on one zero, their energies agreed within 0.13 meV per atom in nine of ten, but about one magnetic run in fifty ended in another state."}}, "run_times": {"relaxation_and_ground_state": ["The learned potential PET-MAD, first guess at the structure, which DFT may not use (10 atoms): 8 s on 4 vCPUs (AMD EPYC).", "r²SCAN+rVV10 single point, 5 runs (10 atoms): from 8 s (75 k-points, spin-polarised) to 22 s (128 k-points, spin-polarised, light settings) on 4 vCPUs, summing to 76 s.", "r²SCAN+rVV10 single point, 7 runs (spin-polarised): from 11 s (20 atoms, 64 k-points, light settings) to 32 s (20 atoms, 192 k-points) on 16 vCPUs (Intel Xeon), summing to 2.2 min.", "r²SCAN+rVV10 relaxation, 2 runs (10 atoms, spin-polarised): 13 s (144 k-points, 6 steps) and 24 s (192 k-points, 5 steps) on 16 vCPUs (AMD EPYC).", "r²SCAN+rVV10 single point with band energies (10 atoms, 384 k-points, bands at 106 k-points, spin-polarised): 32 s on 16 vCPUs (Intel Xeon).", "Together these used 59 vCPU-minutes."]}}